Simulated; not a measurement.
{"formula": "SrCaGaSi", "space_group": "Amm2", "property": "plasma frequency and Fermi velocity", "method": {"name": "r²SCAN", "program": "The DFT code and BoltzTraP2 26.3.1", "known_error": "In our tests on 28 metals, its plasma frequencies missed the measured ones by 13% in the median and were mostly too high, most of all in the magnets Fe and FeSn, at 1.7 and 2.6 times the measured."}, "notes": ["BoltzTraP2 interpolated the bands from 288 irreducible k-points. The sums over the Fermi surface are at 300 K, without spin–orbit coupling. The plasma frequency is Drude's, unscreened. All electrons are taken to have one mean free path λ, which isn't calculated. Correlations that make electrons heavier are left out."], "structure": {"cell": {"a": 4.154, "b": 4.571, "c": 11.503}, "sites": [["Sr", "2a", 0, 0, 0], ["Ca", "2b", 0.5, 0, 0.2784], ["Ga", "2a", 0, 0, 0.7103], ["Si", "2b", 0.5, 0, 0.5821]], "relaxed_in": "r²SCAN", "starting_structure": "a calculated one from the Alexandria database"}, "values": {"plasma_frequency_eV": 2.38, "rms_fermi_velocity_1e5_m_per_s": 4.39, "resistivity_times_mean_free_path_1e-16_ohm_m2": 39.4, "lowest_plasma_frequency_eV": 1.06, "highest_plasma_frequency_eV": 3.58, "resistivity_times_mean_free_path_along_best_axis_1e-16_ohm_m2": 17.8, "resistivity_times_mean_free_path_along_worst_axis_1e-16_ohm_m2": 156}, "ground_state": {"method": "r²SCAN", "program": "dft", "energy_above_hull_meV_per_atom": 24, "magnetic_order": "none"}, "notes_on_the_results": {"notes": ["The plasma frequency is 3.58 eV along b, 1.76 along a and 1.06 along c, with a root mean square of 2.38. On their own k-mesh, these sums have 0.31 states per eV and atom at the Fermi level.", "The resistivity times λ is 17.8 × 10⁻¹⁶ Ω m² along b, 73.9 along a and 156 along c, with a harmonic mean of 39.4."]}, "run_times": {"this_property": ["r²SCAN single point with band energies, 3 runs (4 atoms, 400 k-points): from 12 s (bands at 126 k-points) to 19 s (bands at 320 k-points) on 4 vCPUs (AMD EPYC), summing to 47 s.", "BoltzTraP2, band interpolation and Boltzmann transport, 2 runs (4 atoms, 3 bands): 3 s (126 irreducible k-points) and 3 s (288 irreducible k-points) on 4 vCPUs (AMD EPYC).", "Together these used 3.5 vCPU-minutes."]}}